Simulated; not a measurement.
{"material": "amorphous SiO₂/largely crystalline HfO₂ with an oxide layer of 50% Lu and 50% Pm", "family": "dipole layers between amorphous silica and largely crystalline hafnia", "design": {"dopant": "Lu", "codopant": "Pm", "share": 50}, "added_cations_1e14_per_cm2": {"Lu": 3.63, "Pm": 3.63}, "method": "Learned potentials made this structure. NEP89 quenched the two films, and PET-MAD relaxed them, and then, with every mass set to 25 u, melted the middle of the stack at 5000 K, held it at 3200 K for 4.5 ps, cooled it to 1400 K in 9 ps and then to 100 K, and relaxed it. r²SCAN in our DFT code at 500 eV (PAW, Γ point, dipole correction) then relaxed it for up to 12 steps, towards 0.12 eV/Å. Atoms tagged 0 stayed where the potentials put them, and those tagged 2 moved as one body. The undoped stacks' and crystalline oxides' values were calculated beforehand in our DFT code, with the same PAW files. A threshold shift is the vacuum step of a blank, which is the same stack with a layer of HfO₂, less this stack's. The learned potential is poor for open 4f shells, so it melted La in place of Pm, and only the DFT relaxation tells the two apart. There Pm is trivalent, with its 4f electrons held in the core, so their levels are left out of the gap.", "check_against_measurements": "This method missed its check: for six elements, differences between mean shifts were 0.32 V off, where 0.25 was allowed and predicting no change gives 0.44. That supports a large change's direction, and not its size. The other quantities are unchecked. No measured shift was compared for Lu. No measured shift was compared for Pm.", "limits": "There is no silicon channel, gate metal or fixed charge, and the layer was put at the interface by hand. The potentials have no explicit long-range electrostatics. PET-MAD's energies favour large dipoles more than r²SCAN's do, so it probably exaggerates differences between layers. The slab's free faces can set its gap. The melt's height is fixed by an assumed volume for each oxide, which the added thickness mostly repeats.", "note": "This is one small glass. Its step scatters from glass to glass by 0.6 to 1.2 V, depending on the layer, so only the mean of many is a prediction. A state's shares are as our DFT code divides it among the atoms, and another division would give other shares.", "caution": "Some of these results are doubtful; see the notes after them.", "zero_of_the_shifts": "The blank only adds HfO₂ to HfO₂, which should shift nothing, yet its vacuum step lies 0.26 ± 0.05 V from that of the stack with no layer, for an unknown cause. So the zero of these shifts is unsure by about that much, and those from the blank were mostly more negative than the measured ones.", "threshold_shift_of_all_cells_V": {"mean": -0.48, "standard_error": 0.073, "cells": 127, "mean_from_the_stack_with_no_layer": -0.215}, "r2SCAN": {"vacuum_step_hafnia_less_silica_eV": 0.296, "slab_gap_eV": 3.161, "highest_filled_state_shares": {"O": 0.95, "Si": 0.01, "Hf": 0.03, "Lu": 0.01, "Pm": 0.0}, "lowest_empty_state_shares": {"O": 0.59, "Si": 0.4, "Hf": 0.0, "Lu": 0.0, "Pm": 0.01}, "threshold_shift_V": -1.063, "largest_force_left_eV_per_angstrom": 0.061, "dopants": {"Lu": {"effective_coordination_number": 5.77, "oxygen_bond_angstrom": 2.239, "share_of_its_oxygens_on_Si": 0.68, "share_of_its_oxygens_on_Hf": 0.6}, "Pm": {"effective_coordination_number": 5.82, "oxygen_bond_angstrom": 2.384, "share_of_its_oxygens_on_Si": 0.52, "share_of_its_oxygens_on_Hf": 0.68}}, "Si_O_Si_bridges": 36, "oxygens_on_one_Si": 25, "O_O_bonds": 0}, "structure_from_the_learned_potentials": {"cell_angstrom": [10.5, 10.5, 29.0], "elements": "O Si Si O O Si Si O O Si O O O O O O Si Si O O O O O Si O O O O O Si O O Si Si Si O O O O O Si O Si O O Si O Si O O O O O O Si Si Si O Si O Si O O O O O Si Si Si O O O O O Hf O O O O O Hf O Hf O Hf O O O O Hf O O O O O Hf O Hf Hf O Hf O O Hf Hf O O O O Hf O O Hf O O Hf Hf O Hf Hf O Hf Hf O O O Hf O O O O Hf O Hf O O Hf Hf O O O O O O O O O Lu O O Pm Lu Lu Pm O O Lu O O O Pm O O Pm", "tags": "10001001011011011111001100001111101001110010110010011001110010110010011122221221212122121122222112222121121211221221121211111121211221122211111111111111111111111111", "positions_angstrom": [[1.022, 3.774, 10.452], [0.858, 0.258, 6.411], [0.683, 7.931, 6.063], [0.767, 7.976, 7.694], [7.108, 1.901, 13.795], [5.648, 7.048, 6.318], [1.409, 3.101, 6.476], [2.851, 3.064, 15.037], [6.904, 7.275, 5.266], [2.794, 0.128, 10.773], [9.111, 9.002, 14.124], [8.52, 2.298, 7.939], [9.252, 3.333, 14.684], [3.169, 0.361, 16.053], [2.857, 6.079, 7.783], [1.14, 9.524, 15.311], [4.963, 6.427, 13.611], [7.937, 2.545, 15.106], [5.96, 7.053, 14.769], [2.029, 9.371, 9.969], [10.346, 3.455, 6.218], [1.143, 9.414, 5.529], [4.621, 1.511, 13.495], [9.195, 7.219, 9.939], [4.306, 6.373, 5.662], [8.108, 4.556, 6.717], [7.948, 8.412, 7.35], [8.141, 2.042, 5.466], [6.478, 9.558, 9.361], [7.87, 2.734, 9.372], [10.236, 6.015, 10.343], [4.832, 6.188, 9.84], [6.016, 0.245, 10.389], [8.178, 8.204, 5.73], [6.039, 0.706, 13.417], [1.36, 10.481, 7.934], [1.685, 6.778, 5.535], [2.329, 1.56, 10.128], [4.409, 0.217, 10.36], [2.962, 8.283, 16.677], [8.206, 0.493, 6.019], [6.148, 6.028, 7.466], [10.311, 8.53, 15.104], [6.993, 0.261, 7.114], [0.936, 4.512, 16.125], [2.212, 9.713, 16.733], [1.627, 2.932, 8.063], [8.802, 3.104, 6.542], [10.002, 8.631, 9.579], [5.395, 8.51, 7.047], [6.852, 3.969, 8.968], [8.889, 3.538, 10.401], [5.614, 7.167, 12.295], [9.749, 0.4, 6.533], [2.838, 5.842, 6.189], [2.094, 3.007, 9.576], [10.2, 4.5, 10.98], [8.109, 7.546, 11.074], [6.639, 9.308, 7.782], [1.596, 1.596, 5.843], [1.69, 3.077, 16.435], [2.412, 4.269, 5.903], [2.434, 0.127, 12.311], [6.892, 1.6, 9.971], [9.667, 7.594, 5.54], [8.064, 9.692, 5.024], [3.747, 5.49, 9.023], [0.899, 9.18, 8.784], [7.376, 5.182, 8.034], [8.265, 6.223, 8.903], [10.206, 4.599, 12.542], [3.413, 4.005, 9.49], [4.534, 6.549, 22.164], [4.203, 8.298, 23.975], [3.055, 10.049, 23.549], [7.012, 4.799, 23.929], [3.282, 10.055, 18.23], [9.456, 8.302, 23.972], [7.055, 10.052, 21.97], [5.48, 2.739, 18.585], [0.391, 1.299, 22.443], [0.903, 1.732, 15.945], [5.648, 4.798, 22.451], [6.358, 1.289, 20.416], [3.058, 3.049, 23.547], [1.76, 4.804, 23.925], [6.607, 5.11, 18.18], [7.061, 6.543, 21.968], [9.542, 8.592, 16.558], [7.044, 10.061, 19.826], [4.531, 3.049, 22.156], [4.529, 10.052, 22.165], [9.782, 6.553, 22.159], [1.759, 1.299, 23.915], [9.456, 4.804, 23.976], [2.047, 10.126, 19.885], [6.068, 8.273, 20.212], [8.311, 6.549, 23.552], [5.646, 1.301, 22.454], [9.454, 1.295, 23.971], [8.309, 3.05, 23.557], [8.31, 1.315, 16.121], [1.806, 3.053, 21.963], [4.923, 3.216, 14.877], [4.538, 4.5, 18.395], [7.061, 3.05, 21.971], [5.852, 10.261, 18.194], [9.782, 3.053, 22.167], [6.884, 3.743, 15.55], [1.837, 2.927, 19.82], [9.775, 10.049, 22.154], [7.014, 8.299, 23.921], [2.151, 6.409, 19.82], [1.806, 10.046, 21.962], [1.81, 6.549, 21.963], [7.067, 3.171, 19.816], [7.054, 6.337, 19.84], [4.2, 1.304, 23.975], [6.676, 5.834, 16.267], [3.058, 6.548, 23.55], [4.692, 4.859, 16.267], [9.6, 5.289, 14.375], [4.351, 1.26, 17.749], [8.653, 5.743, 16.182], [0.875, 6.759, 18.264], [5.65, 4.818, 20.346], [0.396, 4.803, 22.448], [8.088, 6.099, 13.37], [1.762, 8.301, 23.919], [8.274, 4.809, 20.199], [3.184, 1.417, 19.771], [8.309, 10.048, 23.551], [7.012, 1.303, 23.93], [10.084, 8.36, 18.533], [0.509, 8.568, 20.303], [4.202, 4.795, 23.97], [0.395, 8.303, 22.444], [5.644, 8.3, 22.451], [3.104, 4.531, 19.857], [3.668, 6.352, 18.321], [8.664, 7.143, 19.039], [8.702, 10.043, 18.721], [3.057, 8.266, 20.041], [8.548, 2.626, 18.659], [0.664, 4.816, 20.284], [0.709, 2.954, 18.096], [3.423, 6.612, 13.861], [4.506, 8.308, 18.367], [5.323, 1.723, 16.094], [0.958, 9.983, 17.912], [2.506, 6.243, 15.855], [9.894, 1.278, 17.659], [7.441, 8.209, 13.061], [6.73, 5.435, 11.436], [0.635, 1.217, 20.289], [5.322, 4.803, 13.356], [2.344, 1.015, 14.251], [0.308, 7.004, 14.771], [6.344, 7.588, 17.349], [6.274, 9.855, 14.265], [9.704, 4.843, 18.275], [3.044, 3.05, 17.56], [6.471, 0.021, 11.931], [7.282, 9.6, 16.312]]}, "structure_after_r2SCAN": {"cell_angstrom": [10.5, 10.5, 29.0], "elements": "O Si Si O O Si Si O O Si O O O O O O Si Si O O O O O Si O O O O O Si O O Si Si Si O O O O O Si O Si O O Si O Si O O O O O O Si Si Si O Si O Si O O O O O Si Si Si O O O O O Hf O O O O O Hf O Hf O Hf O O O O Hf O O O O O Hf O Hf Hf O Hf O O Hf Hf O O O O Hf O O Hf O O Hf Hf O Hf Hf O Hf Hf O O O Hf O O O O Hf O Hf O O Hf Hf O O O O O O O O O Lu O O Pm Lu Lu Pm O O Lu O O O Pm O O Pm", "tags": "10001001011011011111001100001111101001110010110010011001110010110010011122221221212122121122222112222121121211221221121211111121211221122211111111111111111111111111", "positions_angstrom": [[0.949, 3.74, 10.391], [0.858, 0.258, 6.411], [0.683, 7.931, 6.063], [0.767, 7.976, 7.694], [7.034, 1.789, 13.698], [5.648, 7.048, 6.318], [1.409, 3.101, 6.476], [2.713, 2.967, 14.892], [6.904, 7.275, 5.266], [2.8, 0.095, 10.73], [9.066, 8.881, 13.933], [8.52, 2.298, 7.939], [9.128, 3.22, 14.611], [3.027, 0.281, 15.932], [2.857, 6.079, 7.783], [1.014, 9.469, 15.166], [4.87, 6.305, 13.48], [7.814, 2.428, 15.023], [5.906, 6.921, 14.617], [2.063, 9.336, 9.916], [10.346, 3.455, 6.218], [1.143, 9.414, 5.529], [4.538, 1.396, 13.377], [9.169, 7.192, 9.947], [4.306, 6.373, 5.662], [8.108, 4.556, 6.717], [7.948, 8.412, 7.35], [8.141, 2.042, 5.466], [6.484, 9.545, 9.352], [7.856, 2.727, 9.385], [10.173, 5.994, 10.446], [4.896, 6.129, 9.78], [6.005, 0.217, 10.38], [8.178, 8.204, 5.73], [5.954, 0.597, 13.386], [1.36, 10.481, 7.934], [1.685, 6.778, 5.535], [2.317, 1.543, 10.127], [4.401, 0.212, 10.301], [2.824, 8.17, 16.474], [8.206, 0.493, 6.019], [6.148, 6.028, 7.466], [10.222, 8.436, 14.96], [6.993, 0.261, 7.114], [0.814, 4.446, 15.9], [2.086, 9.6, 16.576], [1.627, 2.932, 8.063], [8.802, 3.104, 6.542], [10.01, 8.597, 9.589], [5.395, 8.51, 7.047], [6.852, 3.969, 8.968], [8.833, 3.531, 10.454], [5.525, 7.075, 12.188], [9.749, 0.4, 6.533], [2.838, 5.842, 6.189], [2.071, 2.992, 9.583], [10.179, 4.463, 11.029], [8.005, 7.497, 11.001], [6.639, 9.308, 7.782], [1.596, 1.596, 5.843], [1.537, 3.004, 16.284], [2.412, 4.269, 5.903], [2.383, 0.022, 12.242], [6.879, 1.584, 9.972], [9.667, 7.594, 5.54], [8.064, 9.692, 5.024], [3.728, 5.482, 9.044], [0.899, 9.18, 8.784], [7.376, 5.182, 8.034], [8.334, 6.201, 8.834], [10.315, 4.465, 12.585], [3.368, 4.011, 9.524], [4.374, 6.421, 21.975], [4.044, 8.17, 23.786], [2.896, 9.921, 23.36], [6.853, 4.671, 23.739], [3.17, 9.919, 18.07], [9.297, 8.174, 23.783], [6.896, 9.924, 21.78], [5.313, 2.626, 18.434], [0.232, 1.171, 22.253], [0.75, 1.649, 15.819], [5.489, 4.67, 22.261], [6.223, 1.161, 20.213], [2.899, 2.92, 23.357], [1.601, 4.676, 23.736], [6.442, 4.989, 18.015], [6.902, 6.415, 21.778], [9.394, 8.51, 16.386], [6.889, 9.934, 19.64], [4.372, 2.921, 21.966], [4.37, 9.924, 21.975], [9.623, 6.424, 21.97], [1.6, 1.171, 23.726], [9.296, 4.676, 23.786], [1.908, 9.997, 19.705], [5.908, 8.153, 20.021], [8.152, 6.421, 23.363], [5.487, 1.173, 22.264], [9.294, 1.167, 23.781], [8.15, 2.922, 23.368], [8.167, 1.179, 16.025], [1.646, 2.925, 21.773], [4.787, 3.133, 14.73], [4.38, 4.385, 18.226], [6.902, 2.922, 21.781], [5.741, 10.139, 17.977], [9.622, 2.925, 21.977], [6.754, 3.637, 15.43], [1.689, 2.824, 19.637], [9.616, 9.921, 21.965], [6.855, 8.171, 23.731], [1.985, 6.283, 19.632], [1.646, 9.918, 21.772], [1.651, 6.42, 21.773], [6.922, 3.061, 19.63], [6.908, 6.228, 19.656], [4.041, 1.176, 23.785], [6.584, 5.71, 16.126], [2.898, 6.42, 23.361], [4.543, 4.778, 16.08], [9.58, 5.16, 14.368], [4.223, 1.138, 17.587], [8.563, 5.606, 16.123], [0.714, 6.603, 18.058], [5.503, 4.706, 20.16], [0.237, 4.675, 22.258], [8.078, 5.961, 13.256], [1.603, 8.173, 23.73], [8.123, 4.698, 20.027], [3.018, 1.302, 19.575], [8.15, 9.92, 23.362], [6.853, 1.175, 23.74], [9.954, 8.202, 18.351], [0.362, 8.422, 20.115], [4.043, 4.667, 23.78], [0.236, 8.175, 22.255], [5.485, 8.172, 22.261], [2.959, 4.423, 19.702], [3.465, 6.213, 18.086], [8.545, 6.985, 18.861], [8.548, 9.901, 18.538], [2.914, 8.121, 19.843], [8.424, 2.566, 18.476], [0.504, 4.698, 20.096], [0.558, 2.935, 17.908], [3.335, 6.442, 13.779], [4.368, 8.157, 18.166], [5.174, 1.662, 15.947], [0.838, 9.843, 17.754], [2.405, 6.124, 15.748], [9.775, 1.19, 17.549], [7.322, 8.118, 13.01], [6.725, 5.39, 11.425], [0.47, 1.098, 20.06], [5.276, 4.695, 13.17], [2.18, 0.942, 14.151], [0.272, 6.916, 14.721], [6.259, 7.478, 17.204], [6.208, 9.762, 14.257], [9.555, 4.74, 18.201], [2.889, 2.959, 17.402], [6.424, -0.088, 11.908], [7.228, 9.476, 16.263]]}, "notes_on_the_results": {"known_limit": "Where our DFT code holds a lanthanide's 4f shell in the core, it uses pslibrary's PAW files with an added f projector. That projector was set by agreement with VASP, so a repeat in VASP isn't wholly independent. "}, "run_times": ["melt and quench of 2 cells with the learned potential PET-MAD, 64 runs (164 atoms): 2,799 to 5,466 s each on 4 vCPUs (AMD EPYC, Intel Xeon).", "r²SCAN relaxation in our DFT code, 128 runs (164 atoms): 192 to 1,588 s each on 16 vCPUs (AMD EPYC, Intel Xeon).", "HSE06 single point in our DFT code, 4 runs (164 atoms): 889 to 1,066 s each on 16 vCPUs (Intel Xeon)."]}